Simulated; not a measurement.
{"formula": "Cs2Sc2Sb2S", "space_group": "I4/mmm", "property": "plasma frequency and Fermi velocity", "method": {"name": "r²SCAN+rVV10", "program": "The DFT code and BoltzTraP2 26.3.1", "known_error": "In our tests on 28 metals, its plasma frequencies missed the measured ones by 13% in the median and were mostly too high, most of all in the magnets Fe and FeSn, at 1.7 and 2.6 times the measured."}, "notes": ["BoltzTraP2 interpolated the bands from 244 irreducible k-points. The sums over the Fermi surface are at 300 K, without spin–orbit coupling. The plasma frequency is Drude's, unscreened. All electrons are taken to have one mean free path λ, which isn't calculated. Correlations that make electrons heavier are left out."], "caution": "Some of these results are doubtful; see the notes after them.", "values": {"plasma_frequency_eV": 1.2, "rms_fermi_velocity_1e5_m_per_s": 2.46, "resistivity_times_mean_free_path_1e-16_ohm_m2": 99.6, "lowest_plasma_frequency_eV": 0.57, "highest_plasma_frequency_eV": 1.41, "resistivity_times_mean_free_path_along_best_axis_1e-16_ohm_m2": 77.5, "resistivity_times_mean_free_path_along_worst_axis_1e-16_ohm_m2": 233}, "structure": {"cell": {"a": 4.943, "c": 19.164}, "sites": [["Cs", "4e", 0, 0, 0.1828], ["Sc", "4c", 0, 0.5, 0], ["Sb", "4e", 0, 0, 0.4011], ["S", "2a", 0, 0, 0]], "relaxed_in": "r²SCAN+rVV10", "starting_structure": "a calculated one from the Alexandria database"}, "ground_state": {"method": "r²SCAN+rVV10", "program": "dft", "energy_above_hull_meV_per_atom": 0, "magnetic_order": "none"}, "notes_on_the_results": {"notes": ["The plasma frequency is 1.41 eV in the ab plane and 0.57 along c, with a root mean square of 1.20. On their own k-mesh, these sums have 0.30 states per eV and atom at the Fermi level.", "The resistivity times λ is 77.5 × 10⁻¹⁶ Ω m² in the ab plane and 233 along c, with a harmonic mean of 99.6.", "In this method it has few carriers, whose number rests on a slight overlap of the bands, so these figures are only rough.", "The remaining notes are on the crystal's structure and ground state.", "The crystal's strongest bonds, judged by their lengths, formed layers before its relaxation, and now form a three-dimensional network."]}, "run_times": {"this_property": ["r²SCAN+rVV10 single point with band energies (7 atoms, 243 k-points, bands at 46 k-points): 21 s on 4 vCPUs (Intel Xeon).", "r²SCAN+rVV10 single point with band energies, 4 runs (7 atoms, 243 k-points): from 7 s (bands at 108 k-points) to 9 s (bands at 244 k-points) on 16 vCPUs, summing to 33 s.", "BoltzTraP2, band interpolation and Boltzmann transport, 3 runs (7 atoms, 3 bands): from 2 s (46 irreducible k-points) to 2 s (244 irreducible k-points) on 4 vCPUs (AMD EPYC), summing to 6 s.", "Together these used 11 vCPU-minutes."]}}